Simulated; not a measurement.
{"formula": "UNiSb2", "space_group": "P4/nmm", "property": "magnetic ground state among collinear orders", "method": {"name": "r²SCAN", "program": "dft", "known_error": "On compounds of Ce, Yb and the actinides in our tests, it told rightly whether a magnet has a net moment or is an antiferromagnet in 29 of 41, and gave moments to 30 of 43 that have no magnetic order."}, "notes": ["The moments are spins alone, and a site's is that within a sphere whose radius is about 0.4 of its atom's shortest bond.", "A label such as Sb2 counts that element's sites, in the structure's order.", "The values with spin–orbit coupling rest on a further run, with no atom moved and the spins started along c. All the others leave it out.", "A partly filled 5f shell has several states in r²SCAN, and a calculation can end in one that is up to 0.1 eV per atom above the lowest, with another gap and another ranking of the magnetic orders. In our tests, r²SCAN's volumes for metals with moments on uranium ran from 4% too small to 7% too large.", "The moments on uranium are the spins alone, without the orbital moment, which opposes the spin and is usually as large or larger. The real moments on uranium, and their order, may be quite different, and in many such metals they vanish.", "The fillings of the 5f orbitals in these states weren't compared, so some of the difference between them may not be a coupling of the spins.", "DFT can miss strong correlation in the 5f bands of uranium, so the real states at the Fermi level may be quite different.", "r²SCAN can give a metal moments that are too large, or that the real one lacks, and can choose the wrong order."], "caution": "Some of these results are doubtful; see the notes after them.", "values": {"magnetic_order": "antiferromagnetic", "kind_of_order_is_decided_in_this_method": true, "net_moment_μB_per_formula_unit": 0.0, "site_moments_μB": {"U": [2.4, -2.4], "Sb2": [0.04, -0.04]}, "with_spin_orbit": {"sizes_of_spin_moments_μB": {"U": 2.23}}, "without_it_on_the_same_k_points": {"sizes_of_spin_moments_μB": {"U": 2.4}}, "list_of_orders": [{"order": "the ground state's order (spins opposed in none of the U–U pairs at 4.38 Å, all at 5.33 Å and all at 5.86 Å)", "energy_meV_per_magnetic_atom": -39}, {"order": "spins opposed in none of the U–U pairs at 4.38 Å, all at 5.33 Å and none at 5.86 Å", "energy_meV_per_magnetic_atom": -32}, {"order": "spins opposed in all of the U–U pairs at 4.38 Å, half at 5.33 Å and half at 5.86 Å", "energy_meV_per_magnetic_atom": -28}, {"order": "spins opposed in none of the U–U pairs at 4.38 Å, none at 5.33 Å and all at 5.86 Å", "energy_meV_per_magnetic_atom": -9.8}, {"order": "parallel spins", "energy_meV_per_magnetic_atom": 0}]}, "structure": {"origin_choice": 2, "cell": {"a": 4.384, "c": 9.305}, "sites": [["U", "2c", 0.25, 0.25, 0.2348], ["Ni", "2a", 0.75, 0.25, 0], ["Sb", "2b", 0.75, 0.25, 0.5], ["Sb", "2c", 0.25, 0.25, 0.8556]], "relaxed_in": "r²SCAN", "starting_structure": "a calculated one from the Materials Project"}, "measured": ["The measured magnetic order of its U atoms is antiferromagnetic (quoted by Werwiński and Szajek, arXiv:2503.14166, 2025).", "A real order can be non-collinear, or repeat over a longer distance than any of the few arrangements that are calculated."], "ground_state": {"method": "r²SCAN", "program": "dft", "energy_above_hull_meV_per_atom": 30}, "notes_on_the_results": {"notes": ["By their coarse meshes of k-points, the list's energies can be several meV off.", "Spins are parallel out to 4.38 Å, and opposed in all of the U–U pairs at 5.36 Å and in all at 5.83 Å. The spins form alternating (001) layers, 4.4 to 4.9 Å apart.", "This is the lowest state found from seven collinear starts. The list's distances and energies, per U, are from rougher runs with fewer k-points, on the structure relaxed from parallel spins. With the two compared states relaxed and with the full k-points, this state lies 42 meV per U below parallel spins. The list leaves out further states, from +56 up."]}}